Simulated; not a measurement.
{"formula": "FePO4", "space_group": "Pc", "property": "effective masses", "method": {"name": "r²SCAN+U without spin–orbit coupling or phonons, as the bare bands' conductivity masses, averaged over each edge's carriers at 300 K", "program": "The DFT code and BoltzTraP2 26.3.1"}, "notes": ["A carrier's mass is the harmonic mean over directions.", "The distance to the next band is the least at one k-point, among the states within 0.1 eV of the edge.", "The moments are held in their order, which a real crystal may have lost at 300 K. Another order, even of nearly the same energy, can halve or double a heavy mass.", "Values are capped at 50 mₑ. A heavier mass is only rough, and the interpolation's noise can make it far too light.", "These masses can depend strongly on the U, and with the same U two codes differed by a quarter in one of our tests. Real carriers in such a crystal may hop as small polarons, which are left out.", "The remaining notes are on the crystal's structure and ground state.", "In our tests on oxides, the gap in r²SCAN with a U missed measured ones by 0.5 eV on average, and was about as often too wide as too narrow.", "r²SCAN+U can choose the wrong magnetic order, or give one to a crystal that really has none."], "caution": "Some of these results are doubtful; see the notes after them.", "values": {"electron_mass_mₑ": "over 50", "electron_masses_by_direction_mₑ": {"at 11° from [10−1]": "over 50", "along b": "over 50", "at 8° from [101]": "over 50"}, "electron_density_of_states_mass_mₑ": 32, "effective_density_of_conduction_states_at_300_K_per_cm3": 4.6e+21, "distance_to_the_next_conduction_band_of_its_spin_eV": 0.0, "hole_mass_mₑ": 12, "hole_masses_by_direction_mₑ": {"along b": 6.1, "at 10° from [101]": 15, "at 7° from [10−1]": "over 50"}, "hole_density_of_states_mass_mₑ": 10, "effective_density_of_valence_states_at_300_K_per_cm3": 8.3e+20, "distance_to_the_next_valence_band_of_its_spin_eV": 0.0}, "structure": {"cell": {"a": 8.527, "b": 4.959, "c": 8.916, "beta": 94.17}, "sites": [["Fe", "2a", 0, 0.1074, 0], ["Fe", "2a", 0.4966, 0.3761, 0.2303], ["P", "2a", 0.3723, 0.1033, 0.5414], ["P", "2a", 0.8713, 0.3977, 0.3096], ["O", "2a", 0.2122, 0.0351, 0.04], ["O", "2a", 0.3792, 0.3266, 0.6605], ["O", "2a", 0.3954, 0.2239, 0.3872], ["O", "2a", 0.5005, 0.1095, 0.0805], ["O", "2a", 0.6998, 0.4914, 0.2877], ["O", "2a", 0.8879, 0.2043, 0.4444], ["O", "2a", 0.9191, 0.2544, 0.1687], ["O", "2a", 0.9767, 0.3549, 0.8407]], "relaxed_in": "r²SCAN+U (U = 2.5 eV on Fe)", "starting_structure": "a calculated one from the Alexandria database"}, "ground_state": {"method": "r²SCAN+U", "program": "dft", "energy_above_hull_meV_per_atom": 34, "magnetic_order": "antiferromagnetic"}, "notes_on_the_results": {"notes": ["Electrons: 91 mₑ at 11° from [10−1], 120 along b and 450 at 8° from [101], with a harmonic mean of 140. Their density-of-states mass, with all bands and valleys, is 32.2 mₑ. Two bands of one spin meet at the edge, to within 5 meV.", "Holes: 6.07 mₑ along b, 14.8 at 10° from [101] and 51 at 7° from [10−1], with a harmonic mean of 11.9. Their density-of-states mass, with all bands and valleys, is 10.3 mₑ. At the edge's own wavevector, the next band of its spin lies 0.06 eV lower. Among the states within 0.1 eV of the edge, that vertical distance falls to zero.", "The magnetic cell is twice as large as the crystal's primitive cell. That folds the bands, so the next band can be the same one, brought from another wavevector.", "The remaining notes are on the crystal's structure and ground state.", "The crystal lies 34 meV per atom above another structure of this formula, one from the Materials Project in space group P-1.", "Another structure of this formula, a measured one (COD 1518115) in space group P3_121, lies 17 meV per atom below the crystal."], "on_the_method": {"known_error": "We have no test on magnets or on bands as narrow as its electrons' and holes', whose masses depend strongly on the functional and the U, and whose real carriers often hop as small polarons."}}, "run_times": {"this_property": ["r²SCAN+U single point with band energies, 8 runs (48 atoms, 60 k-points, spin-polarised): from 86 s (bands at 1 k-point) to 11 min (bands at 160 k-points) on 16 vCPUs (Intel Xeon), summing to 40 min.", "BoltzTraP2, band interpolation and Boltzmann transport (48 atoms, 52 bands, 162 irreducible k-points): 7 s on 4 vCPUs (Intel Xeon).", "Together these used 11 vCPU-hours."]}}